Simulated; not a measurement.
{"material": "P4/mmm MnGa(001) on Imma Zn₂SnO₄(001) [spinel (100)]", "family": "metals on semiconductors and insulators", "design": {"substrate": "Zn2SnO4", "film": "MnGa", "fit": 1}, "method": "One abrupt interface between two stoichiometric slabs in vacuum, at 0 K, with the film strained to the substrate. Indices are on the axes of each space group's standard setting. Each crystal was relaxed beforehand in r²SCAN+rVV10 in VASP. The learned potential PET-MAD ranked its faces and endings, and with D3 chose the arrangement, and but for magnetic metals and some other magnets set the film's thinning and inner displacements and each slab's far face, which DFT holds as they are. r²SCAN+rVV10 in our DFT code (PAW, 480 eV, dipole correction) relaxed up to 6 Å on each side of the interface, and the same atoms of each slab alone, for up to three pairs of endings. The values are those of the pair with the highest work of separation less the cost of its two cuts, which is the potential's less what the bare slabs gain in DFT. That pair's bare substrate is then looked up in a table, made once beforehand, of the slabs that this library's calculations relaxed for the same cut of that face. The lowest in the same cell and on the same k-mesh is taken, unless one on another mesh, or in a smaller cell that tiles this one, is clearly lower. Any with more paired anions is passed over. The table's slab is run as it stands, in this cell and on this k-mesh, and here it's 0.09 J/m² lower than the search's own. So the work of separation, the substrate's bare levels and the dipole are that slab's. The bare film is the search's own, and may not be its lowest. The field that carries the joined cell's band edges to the interface is still fitted with the search's own slab. Band edges are those of the unstrained bulk crystals in HSE06, plus any spin–orbit shift, lined up by the atoms' potentials in each slab's middle, and followed to the interface along any field there. The spin–orbit shifts of Zn₂SnO₄ are from r²SCAN in VASP.", "check_against_measurements": {"summary": "The barriers were compared with published measurements on 249 pairs, whatever face was measured and with a pair's two barriers related by its measured gap, and were 0.45 eV off for electrons and 0.53 for holes (root mean square), with the largest misses on wide gaps. Their differences between two substrates under one metal beat predicting none, though for electrons only narrowly without the gaps of over 5 eV, but those between two metals on one substrate didn't: they were 0.44 eV off against 0.38, though 70% of those measured at 0.2 eV or more had the right sign. The works were compared with those of 62 pairs, mostly from liquid drops on ceramics or glass and then raised by 28% (the median by which the solid metals' calculated surface energies exceed their liquids' measured surface tensions), and were 0.76 J/m² too high on average, most of all on nitrides, SiC and diamond, and their differences were worse than predicting none (1.04 against 0.54 J/m²). The dipole is unchecked. Where two metals' barriers were calculated to differ by 0.65 eV or more, the measured difference was typically a third of that, so a ranking of metals is the calculation's, and may not hold in real contacts. The 25 electron barriers that were calculated at 0.6 eV or less, with 1.5 eV or more for holes, were 0.5 eV too low on average. About a fifth of the library was added after this comparison: most of its magnets, ordered alloys and semimetals, every crystal of over 24 atoms, and those with Pr, Nd or a noble gas. Eleven electron barriers with those metals, seven of them Cr's, were then 0.77 eV off, or 0.43 without Cr on BN, which was 2.2 eV too low. Three more were stopped unfinished.", "properties": {"electron barrier": {"bar": "missed, with an error in a change of substrate of 0.63 eV, against a bar of 0.40 and 1.31 for predicting no change", "least_change_taken_as_resolved": "0.65 eV"}, "hole barrier": {"bar": "missed, with an error in a change of substrate of 0.80 eV, against a bar of 0.40 and 1.71 for predicting no change", "least_change_taken_as_resolved": "0.8 eV"}}, "failed": {"a barrier's change between two metals on one substrate": "an error of 0.44 eV, against a bar of 0.40 and 0.38 for predicting no change", "work of separation": "an error in a change of 1.04 J/m², against a bar of 0.45 and 0.54 for predicting no change"}}, "known_limit": "Against measurements of liquid metals on crystals with a gap, this method's works of separation did worse than predicting no change. They are those of ideal, clean faces, and can be many times the measured ones, above all on diamond, SiC and nitrides. Our DFT code often warns that a k-mesh, which is shifted off Γ, lacks the crystal's symmetry. For 107 bulk crystals with that warning, the HSE06 gaps were within 0.1 eV of VASP's. Its effect on the slabs is untested.", "warnings": ["r²SCAN often makes a magnetic metal's moments too large, as it may MnGa's.", "Zn₂SnO₄ is a small ordered cell, which stands for a crystal whose mixed atoms are usually disordered. Its gap and band edges may differ from a random one's by a few tenths of an eV.", "Nothing tests how far the two crystals would react in time, or whether this interface could be grown. Other faces, endings or oxygen contents can give very different values."], "caution": "Some of these results are doubtful; see the notes after them.", "substrate": {"formula": "Zn2SnO4", "space_group": "Imma", "lattice_lengths_A": [5.984, 6.236, 8.66], "face": "(001)", "cells_in_the_ending": 1, "outer_planes_before_relaxing": "Zn, Zn₂O₄ at 0.9 Å, Zn at 1.9 Å", "on_the_relaxed_bare_face": "each element's outermost atom lies at a depth of 0.0 Å for O, 0.3 Å for Zn and 2.9 Å for Sn", "hse06_gap_eV": 2.82, "r2scan_rvv10_gap_without_spin_orbit_coupling_eV": 1.53, "spin_orbit_coupling_included": true, "bare_ionisation_energy_eV": 6.51, "bare_electron_affinity_eV": 3.7}, "film": {"formula": "MnGa", "space_group": "P4/mmm", "lattice_lengths_A": [2.766, 2.766, 3.642], "face": "(001)", "cells_in_the_ending": 1, "outer_planes_before_relaxing": "Mn, Ga at 1.8 Å", "on_the_relaxed_bare_face": "each element's outermost atom lies at a depth of 0.0 Å for Mn and 1.8 Å for Ga", "note": "The lattice lengths are the unstrained crystal's, and the bare levels the strained film's.", "bare_work_function_eV": null}, "fit": "5 cells of MnGa(001) on 1 of Zn₂SnO₄(001), with [2-10] along [100], in 37.3 Å² and 124 atoms; the film is strained by +0.8% and −3.2% in the plane and +1.3% along its normal", "values": {"electron_barrier_eV": 0.23, "hole_barrier_eV": 2.58, "work_of_separation_J_per_m2": 1.93, "shortest_distance_across_A": 1.93, "interface_dipole_eV": null}, "standard_errors": {"electron_barrier_eV": 0.2, "hole_barrier_eV": 0.2, "interface_dipole_eV": null}, "definitions": {"electron_barrier_eV": "The substrate's conduction edge less the Fermi level.", "hole_barrier_eV": "The Fermi level less the substrate's valence edge.", "work_of_separation_J_per_m2": "The energy to part the interface into two relaxed slabs, with the film still strained.", "shortest_distance_across_A": "The shortest distance between an atom of the substrate and one of the film.", "interface_dipole_eV": "How far joining raises the film's levels against the substrate's, from where a common vacuum level puts them.", "standard_errors": "Rough allowances for tied endings, a field in a slab, charge in r²SCAN's bands or a semimetal's gap on the k-mesh. They aren't statistical, and leave out the method's own error."}, "search": ["the learned potential PET-MAD, with D3's dispersion, relaxed 32 placings of 4 pairs of endings, and has a work of separation of 3.03 J/m² for this one, against its own bare slabs", "Zn₂SnO₄ ends, before relaxing and in one cell of its face, in Zn, Zn₂O₄ at 0.9 Å, Zn at 1.9 Å", "MnGa ends, before relaxing and in one cell of its face, in Mn, Ga at 1.8 Å", "Zn₂SnO₄'s indices are on its ordered cell's axes, and its (001) is the (100) face of its parent spinel", "the potential has no spin, and was given V in place of Mn", "in the search, magnetic MnGa kept its bulk's structure throughout"], "other_endings": null, "bonding": "shortest distance across 1.93 Å (Mn–O, the film's atom first); contacts within 1.17 times their covalent radii and 0.7 Å of both atoms' shortest: Mn–O 5.4 per nm² at 1.93–2.05 Å, Mn–Zn 18.8 per nm² at 2.51–2.95 Å", "magnetism": ["bulk MnGa is antiferromagnetic, with 3.4 µB on Mn, which came lowest from 6 collinear starts in VASP's r²SCAN before it was relaxed, by 32 meV for each magnetic atom; longer and non-collinear orders weren't tried, and the real crystal's may differ", "in our DFT code's spheres, which differ from VASP's, its magnetic atoms nearest the interface have 3.3 to 3.6 µB on Mn, against 3.9 µB on Mn at the bare face; inside the slab they have 3.3 to 3.4 µB on Mn", "MnGa's cells are counted as magnetic ones, and its slab's moments needn't cancel", "with spins started as in the bulk, the joined cell has 2.5 µB, and its parts 4.7"], "moments_of_the_structures_atoms_bohr_magnetons": null, "structure": {"cell_A": [[5.984, 0.0, 0.0], [0.0, 6.236, 0.0], [0.0, 0.0, 53.76]], "symbols": "O O Sn Sn O O Zn O O Zn Zn O O Zn O O Sn Sn O O Zn O O Zn Zn O O Zn O O Sn Sn O O Zn O O Zn Zn O O Zn O O Sn Sn O O Zn O O Zn Zn O O Zn O O Sn Sn O O Zn O O Zn Zn O O Zn O O Sn Sn O O Zn O O Zn Zn O O Zn Ga Mn Ga Mn Ga Mn Ga Mn Ga Mn Ga Mn Ga Mn Ga Mn Ga Mn Ga Mn Ga Mn Ga Mn Ga Mn Ga Mn Ga Mn Ga Mn Ga Mn Ga Mn Ga Mn Ga Mn", "substrate_atoms": 84, "positions_from_the_learned_potential_A": [[4.64, 4.68, 7.39], [1.34, 4.68, 7.39], [5.98, 6.23, 7.6], [5.98, 3.12, 7.6], [1.32, 1.56, 7.46], [4.66, 1.56, 7.45], [2.99, 4.67, 8.57], [5.98, 0.1, 9.61], [5.98, 3.01, 9.61], [1.52, 1.56, 9.6], [4.45, 1.56, 9.6], [2.99, 3.03, 9.72], [2.99, 0.08, 9.72], [5.98, 4.68, 10.63], [1.6, 1.56, 11.77], [4.38, 1.56, 11.77], [2.99, 3.12, 11.77], [2.99, 6.24, 11.77], [4.38, 4.68, 11.81], [1.6, 4.68, 11.81], [0.0, 1.56, 13.0], [2.99, 3.22, 13.81], [2.99, 6.13, 13.81], [4.49, 4.68, 13.94], [1.5, 4.68, 13.94], [0.0, 6.13, 14.07], [0.0, 3.22, 14.07], [2.99, 1.56, 14.88], [4.59, 4.68, 16.1], [1.4, 4.68, 16.1], [0.0, 0.0, 16.11], [0.0, 3.12, 16.11], [1.4, 1.56, 16.11], [4.59, 1.56, 16.11], [2.99, 4.68, 17.33], [0.0, 0.11, 18.14], [0.0, 3.01, 18.14], [1.5, 1.56, 18.27], [4.49, 1.56, 18.27], [2.99, 3.01, 18.4], [2.99, 0.11, 18.4], [0.0, 4.68, 19.21], [1.59, 1.56, 20.43], [4.39, 1.56, 20.43], [2.99, 3.12, 20.44], [2.99, 0.0, 20.44], [4.39, 4.68, 20.44], [1.59, 4.68, 20.44], [0.0, 1.56, 21.66], [2.99, 3.22, 22.47], [2.99, 6.13, 22.47], [4.49, 4.68, 22.6], [1.5, 4.68, 22.6], [0.0, 6.13, 22.73], [0.0, 3.22, 22.73], [2.99, 1.56, 23.54], [4.59, 4.68, 24.76], [1.4, 4.68, 24.76], [0.0, 0.0, 24.77], [0.0, 3.12, 24.77], [1.4, 1.56, 24.77], [4.59, 1.56, 24.77], [2.99, 4.68, 25.99], [0.01, 0.13, 26.82], [0.01, 3.01, 26.82], [1.51, 1.6, 26.89], [4.49, 1.57, 26.9], [3.0, 3.03, 27.11], [2.96, 0.12, 27.04], [0.01, 4.69, 27.82], [1.65, 1.58, 29.24], [4.41, 1.55, 29.07], [3.07, 3.14, 29.14], [2.99, 6.21, 29.04], [4.44, 4.73, 29.13], [1.56, 4.61, 29.15], [0.03, 1.75, 30.33], [3.39, 3.19, 31.17], [2.81, 5.87, 31.05], [4.59, 4.88, 31.42], [1.13, 4.77, 31.17], [5.04, 0.84, 31.7], [0.74, 2.86, 32.0], [3.06, 1.4, 31.79], [5.48, 2.58, 46.37], [0.1, 4.45, 44.53], [5.48, 2.58, 42.68], [0.1, 4.45, 40.84], [5.48, 2.58, 38.99], [0.1, 4.45, 37.15], [5.48, 2.58, 35.3], [0.1, 4.45, 33.46], [0.7, 0.09, 46.37], [1.29, 1.96, 44.53], [0.7, 0.09, 42.68], [1.29, 1.96, 40.84], [0.7, 0.09, 38.99], [1.29, 1.96, 37.15], [0.7, 0.09, 35.3], [1.29, 1.96, 33.46], [3.09, 1.33, 46.37], [3.69, 3.2, 44.53], [3.09, 1.33, 42.68], [3.69, 3.2, 40.84], [3.09, 1.33, 38.99], [3.69, 3.2, 37.15], [3.09, 1.33, 35.3], [3.69, 3.2, 33.46], [4.29, 5.08, 46.37], [4.88, 0.71, 44.53], [4.29, 5.08, 42.68], [4.88, 0.71, 40.84], [4.29, 5.08, 38.99], [4.88, 0.71, 37.15], [4.29, 5.08, 35.3], [4.88, 0.71, 33.46], [1.89, 3.83, 46.37], [2.49, 5.7, 44.53], [1.89, 3.83, 42.68], [2.49, 5.7, 40.84], [1.89, 3.83, 38.99], [2.49, 5.7, 37.15], [1.89, 3.83, 35.3], [2.49, 5.7, 33.46]], "relaxed_positions_A": [[4.64, 4.68, 7.39], [1.34, 4.68, 7.39], [5.98, 6.23, 7.6], [5.98, 3.12, 7.6], [1.32, 1.56, 7.46], [4.66, 1.56, 7.45], [2.99, 4.67, 8.57], [5.98, 0.1, 9.61], [5.98, 3.01, 9.61], [1.52, 1.56, 9.6], [4.45, 1.56, 9.6], [2.99, 3.03, 9.72], [2.99, 0.08, 9.72], [5.98, 4.68, 10.63], [1.6, 1.56, 11.77], [4.38, 1.56, 11.77], [2.99, 3.12, 11.77], [2.99, 6.24, 11.77], [4.38, 4.68, 11.81], [1.6, 4.68, 11.81], [0.0, 1.56, 13.0], [2.99, 3.22, 13.81], [2.99, 6.13, 13.81], [4.49, 4.68, 13.94], [1.5, 4.68, 13.94], [0.0, 6.13, 14.07], [0.0, 3.22, 14.07], [2.99, 1.56, 14.88], [4.59, 4.68, 16.1], [1.4, 4.68, 16.1], [0.0, 0.0, 16.11], [0.0, 3.12, 16.11], [1.4, 1.56, 16.11], [4.59, 1.56, 16.11], [2.99, 4.68, 17.33], [0.0, 0.11, 18.14], [0.0, 3.01, 18.14], [1.5, 1.56, 18.27], [4.49, 1.56, 18.27], [2.99, 3.01, 18.4], [2.99, 0.11, 18.4], [0.0, 4.68, 19.21], [1.59, 1.56, 20.43], [4.39, 1.56, 20.43], [2.99, 3.12, 20.44], [2.99, 0.0, 20.44], [4.39, 4.68, 20.44], [1.59, 4.68, 20.44], [0.0, 1.56, 21.66], [2.99, 3.22, 22.47], [2.99, 6.13, 22.47], [4.49, 4.68, 22.6], [1.5, 4.68, 22.6], [0.0, 6.13, 22.73], [0.0, 3.22, 22.73], [2.99, 1.56, 23.54], [4.59, 4.68, 24.76], [1.4, 4.68, 24.76], [0.0, 0.0, 24.77], [0.0, 3.12, 24.77], [1.4, 1.56, 24.77], [4.59, 1.56, 24.77], [2.99, 4.68, 25.99], [-0.0, 0.11, 26.8], [-0.01, 3.0, 26.8], [1.49, 1.58, 26.91], [4.49, 1.54, 26.94], [3.0, 3.0, 27.04], [2.96, 0.12, 27.04], [0.01, 4.68, 27.83], [1.54, 1.59, 29.16], [4.36, 1.53, 29.08], [3.0, 3.12, 29.07], [2.88, 6.21, 29.06], [4.41, 4.71, 29.09], [1.58, 4.62, 29.03], [-0.05, 1.88, 30.41], [3.25, 3.05, 31.08], [2.92, 5.92, 31.06], [4.84, 4.99, 31.07], [1.98, 4.31, 31.82], [5.4, 0.57, 31.76], [0.11, 3.6, 31.61], [3.27, 1.33, 32.02], [5.6, 2.43, 46.69], [0.22, 4.3, 44.85], [5.6, 2.43, 43.0], [0.22, 4.3, 41.16], [5.6, 2.43, 39.31], [0.2, 4.31, 37.53], [5.59, 2.44, 35.62], [0.2, 4.13, 33.58], [0.82, -0.06, 46.69], [1.41, 1.81, 44.85], [0.82, -0.06, 43.0], [1.41, 1.81, 41.16], [0.82, -0.06, 39.31], [1.4, 1.82, 37.46], [0.78, -0.08, 35.65], [1.49, 1.8, 33.97], [3.21, 1.19, 46.69], [3.81, 3.06, 44.85], [3.21, 1.19, 43.0], [3.81, 3.06, 41.16], [3.21, 1.19, 39.31], [3.82, 3.05, 37.47], [3.28, 1.18, 35.7], [3.69, 3.11, 33.9], [4.41, 4.93, 46.69], [5.0, 0.56, 44.85], [4.41, 4.93, 43.0], [5.0, 0.56, 41.16], [4.41, 4.93, 39.31], [5.02, 0.56, 37.51], [4.45, 4.92, 35.62], [5.12, 0.55, 33.67], [2.01, 3.68, 46.69], [2.61, 5.55, 44.85], [2.01, 3.68, 43.0], [2.61, 5.55, 41.16], [2.01, 3.68, 39.31], [2.61, 5.55, 37.47], [1.96, 3.72, 35.69], [2.61, 5.62, 33.95]], "largest_force_eV_per_A": 0.131}, "notes_on_the_results": {"warnings": ["The Fermi level has reached r²SCAN's own conduction band, whose carriers hold it back, so the barriers are less sure. The edges are read just behind the relaxed atoms.", "Real MnGa of this structure is a ferromagnet (arXiv:1309.0298), unlike this order.", "Alone, the slab of Zn₂SnO₄ has rearranged, moving an atom of Zn by 2.3 Å. Its bare levels are that slab's, and the work is measured against it.", "The method joins the film to the table's slab again only where under 0.5 J/m² of work is left, so this joined cell is the search's own, and may not be the lowest. A lower one would have a higher work, and could have another line-up and dipole.", "The comparison with measurements had each search's own bare slabs and joined cell, so it doesn't test a work that is found this way."], "why_null": "Values of bare_work_function_eV, interface_dipole_eV, other_endings and moments_of_the_structures_atoms_bohr_magnetons that aren't known to be sound are left out."}, "run_times": ["structure search with the learned potential PET-MAD and D3 (124 atoms): 359 s on 16 vCPUs (AMD EPYC).", "r²SCAN+rVV10 potentials and edges of a bulk crystal in our DFT code (14 atoms): 10 s on 16 vCPUs (AMD EPYC).", "HSE06 band edges of a bulk crystal in our DFT code (14 atoms): 15 s on 16 vCPUs (AMD EPYC).", "r²SCAN+rVV10 relaxation of a slab in our DFT code, 7 runs (40 to 124 atoms): 106 to 4,100 s each on 16 vCPUs (AMD EPYC).", "r²SCAN+rVV10 single point of a slab in our DFT code, 2 runs (124 atoms): 501 to 859 s each on 60 vCPUs (Intel Xeon).", "r²SCAN+rVV10 single point of a slab in our DFT code, 3 runs (40 to 84 atoms): 87 to 140 s each on 16 vCPUs (AMD EPYC).", "r²SCAN+rVV10 single point of the table's slab in our DFT code (84 atoms): 90 s on 16 vCPUs (AMD EPYC).", "HSE06 band edges of Zn₂SnO₄, at listed points and over the zone, in our DFT code (14 atoms): 13 s on 16 vCPUs (Intel Xeon)."]}